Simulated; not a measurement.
{"formula": "BaSn2", "space_group": "I4_1/amd", "property": "orbital make-up of the electronic states", "method": {"name": "r²SCAN, with Löwdin's projections of the states", "program": "our DFT code", "known_error": "In our tests on 61 crystals, our DFT code and VASP agreed within 0.05 eV on a centre and 1 point on a share nine times in ten, but another choice of orbitals often changes a share by 10 to 60% of itself, and typically moves a centre by 0.1 eV, or by 0.3 for an early metal's d and 0.7 for a metal's p."}, "notes": ["Our DFT code projects the states on free atoms' orbitals, made orthogonal by Löwdin's method, and our own script averages over energy, so counts and shares are approximate.", "A shell's centre is the mean energy of the middle 80% of its filled states, over all its element's atoms, and its marks are the means around their 10% and 90% points. Its count includes its share of the bonds, so a formally empty shell has one too.", "Energies are from the Fermi level, and states are counted down to −17 eV. A shell may have gaps between its marks, so its centre is a mean and needn't be a level. Weight in a distant band can pull a mark far out, and the centre too.", "Densities of states are of both spins, and are converged to about 5%, except beside narrow peaks and in dips. Those at the Fermi level are averaged over about 0.1 eV, so beside a steep edge they take in its tail.", "The rest of the states lies in shells that aren't named, such as most elements' outer s, or in no orbital, as between the atoms. Most metals' empty p shells aren't projected on, so their neighbours' counts and shares take in part of that weight.", "The empty d shell of Ba is projected on for the shares, and not for the counts.", "The d shell of Ba is wide enough to take in part of the neighbours' states, so its weight at the Fermi level can be too high.", "These states are calculated without spin–orbit coupling, which would split Ba 5p and Sn 5p."], "structure": {"origin_choice": 2, "cell": {"a": 5.15, "c": 16.502}, "sites": [["Ba", "4a", 0, 0.75, 0.125], ["Sn", "8e", 0, 0.25, 0.2903]], "relaxed_in": "r²SCAN", "starting_structure": "a guess, made by putting other elements into another crystal's structure, and relaxing or resizing it with learned potentials"}, "values": {"filled_shells": {"Ba 5p": {"electrons_per_atom": 6.0, "centre_eV": -14.08, "lower_mark_eV": -14.2, "upper_mark_eV": -14.0}, "Sn 5s": {"electrons_per_atom": 1.5, "centre_eV": -7.41, "lower_mark_eV": -9.4, "upper_mark_eV": -2.7}, "Sn 5p": {"electrons_per_atom": 3.1, "centre_eV": -2.47, "lower_mark_eV": -7.0, "upper_mark_eV": -0.6}}, "states_at_the_fermi_level_per_eV_per_atom": 0.46, "mean_states_per_eV_per_atom_in_ranges_from_the_fermi_level": {"−1.5 to 0 eV": 0.65, "−0.3 to 0 eV": 0.43, "0 to 0.3 eV": 0.37, "0 to 1.5 eV": 0.42}, "shares_at_the_fermi_level_percent": {"Sn 5p": 57, "Ba 5d": 28, "Sn 5s": 11, "the rest": 4}, "states_at_the_fermi_level_per_eV_per_atom_of_its_element": {"Ba 5d": 0.38, "Sn 5s": 0.076, "Sn 5p": 0.39}}, "ground_state": {"method": "r²SCAN", "program": "our DFT code", "energy_above_hull_meV_per_atom": 68, "magnetic_order": "none"}, "notes_on_the_results": {"notes": ["Within 1.5 eV of the Fermi level the density of states, per eV and atom and averaged over about 0.1 eV, is highest (0.94) at −1.40 eV. It stays above half of that from −1.53 to −0.53 eV, which reaches beyond those 1.5 eV. Within 1.5 eV of the Fermi level it is lowest (0.34) at +0.55 eV.", "The remaining notes are on the crystal's structure and ground state.", "The crystal lies 68 meV per atom above another structure of this formula, a measured one (COD 8102994) in space group P-3m1."]}, "run_times": {"this_property": ["Our DFT code, r²SCAN single point with density of states, 2 runs (6 atoms, 7×7×7 k-mesh, 14×14×14 k-mesh for the density of states): 17 to 25 s each on 16 vCPUs (Intel Xeon).", "Of these, the runs added for the analysis of the shells (methods run: r²SCAN) used 4.5 vCPU-minutes.", "Of these, the runs added for the analysis of the Fermi level (methods run: r²SCAN) used 6.7 vCPU-minutes.", "A calculation may also rest on runs that weren't added for it."]}}